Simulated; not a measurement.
{"formula": "AlSe", "space_group": "C2/m", "property": "one free layer's structure and bands, and the energy to peel it off the crystal", "method": {"name": "r²SCAN+rVV10, with HSE06 for the gap that is marked so", "program": "dft", "known_error": "In our tests its exfoliation energies lay within the wide scatter of measurements for three crystals and 35% under the one measurement for a fourth, the gaps of 11 monolayers were on average a fifth narrower than tunnelling spectra give on a substrate (which itself narrows them), and the ionisation energies of three dichalcogenides were within 0.15 eV of the usual values on a substrate, so that with the narrow gaps their affinities came out 0.4 to 0.6 eV too large, while wide-gap BN's ionisation energy was 1.5 eV too small. Those tests were all without HSE06."}, "notes": ["Here k is in the reciprocal vectors of the layer's cell.", "The layer's values leave out spin–orbit coupling.", "The shortest contact between the crystal's layers is Se–Se.", "The layer was relaxed with about 14 Å of vacuum between its images, keeping its symmetry, and wasn't tested for distortions or unstable vibrations. Its cell is converged to about 0.3% by its stress, with any steps made between relaxations in fixed cells.", "The space group and the ground state are the bulk crystal's, as are the sizes of the errors in the later notes, though their warnings about the method hold for the layer too.", "The remaining notes are on the crystal's structure and ground state.", "The gap in r²SCAN+rVV10 is typically 20 to 30% too narrow, by our tests."], "caution": "Some of these results are doubtful; see the notes after them.", "structure": {"free_layer": {"layer_group_in_its_standard_setting": "c2/m11", "cell": {"a": 3.751, "b": 5.32, "gamma": 110.64}, "columns": ["element", "x", "y", "height_Å"], "atoms": [["Al", 0.1247, 0.2494, -0.299], ["Al", 0.8753, 0.7506, 0.299], ["Se", 0.7147, 0.4295, -1.595], ["Se", 0.2853, 0.5705, 1.595]], "relaxed_in": "r²SCAN+rVV10"}, "bulk_crystal": {"cell": {"a": 10.19, "b": 3.758, "c": 5.689, "beta": 105.99}, "sites": [["Al", "4i", 0.1154, 0, 0.4487], ["Se", "4i", 0.33, 0, 0.7854]], "relaxed_in": "r²SCAN+rVV10", "starting_structure": "a calculated one from the Alexandria database"}}, "values": {"exfoliation_energy_meV_per_Å2": 13.1, "exfoliation_energy_meV_per_atom": 63, "layer_band_gap_eV": 1.92, "layer_gap_is_direct": false, "layer_least_direct_gap_eV": 3.04, "layer_valence_top_at": "a point near k = (0.11, 0.45)", "layer_conduction_bottom_at": "Γ", "layer_band_gap_hse06_eV": 2.35, "layer_ionisation_energy_eV": 5.33, "layer_electron_affinity_eV": 3.41, "layer_magnetic_order": "none", "layer_thickness_between_outermost_nuclei_Å": 3.19, "layer_strain_when_freed_percent": {"least": -2.3, "greatest": -0.2}, "layer_spacing_in_the_crystal_Å": 5.47, "shortest_contact_between_layers_Å": 3.65}, "ground_state": {"method": "r²SCAN+rVV10", "program": "dft", "energy_above_hull_meV_per_atom": 71, "magnetic_order": "none"}, "notes_on_the_results": {"notes": ["Where the edges lie is less sure than the gap, since other valleys may come close.", "In HSE06, by the DFT code, at the same positions and without spin–orbit coupling, the layer's gap is 2.35 eV, indirect by 1.00 eV. The crystal's gap in HSE06 is 1.98 eV.", "The remaining notes are on the crystal's structure and ground state.", "The crystal's relaxation moved far from the starting structure.", "Another structure of this formula, one built by analogy with a form of GaSe, in space group R3m, lies 59 meV per atom below the crystal."]}, "run_times": {"this_property": ["r²SCAN+rVV10 single point, 7 runs (4 atoms): from 4 s (180 k-points) to 8 s (36 k-points, cell with vacuum) on 4 vCPUs, summing to 48 s.", "r²SCAN+rVV10 relaxation in a fixed cell, 5 runs (4 atoms, 36 k-points, cell with vacuum): from 9 s (5 steps) to 12 s (4 steps) on 4 vCPUs, summing to 52 s.", "r²SCAN+rVV10 single point with band energies, 3 runs (4 atoms, 36 k-points, cell with vacuum): from 11 s (bands at 34 k-points) to 14 s (bands at 60 k-points) on 4 vCPUs, summing to 37 s.", "HSE06 single point with band energies, 2 runs (4 atoms): 10 s (36 k-points, bands at 4 k-points, cell with vacuum) and 11 s (100 k-points, bands at 1 k-point) on 16 vCPUs (AMD EPYC).", "Together these used 15 vCPU-minutes."]}}